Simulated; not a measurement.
{"formula": "Ca3Cu2Sn3", "space_group": "Cmcm", "property": "orbital make-up of the electronic states", "method": {"name": "r²SCAN, with Löwdin's projections of the states", "program": "our DFT code", "known_error": "In our tests on 61 crystals, our DFT code and VASP agreed within 0.05 eV on a centre and 1 point on a share nine times in ten, but another choice of orbitals often changes a share by 10 to 60% of itself, and typically moves a centre by 0.1 eV, or by 0.3 for an early metal's d and 0.7 for a metal's p."}, "notes": ["Our DFT code projects the states on free atoms' orbitals, made orthogonal by Löwdin's method, and our own script averages over energy, so counts and shares are approximate.", "A shell's centre is the mean energy of the middle 80% of its filled states, over all its element's atoms, and its marks are the means around their 10% and 90% points. Its count includes its share of the bonds, so a formally empty shell has one too.", "Energies are from the Fermi level, and states are counted down to −12 eV, or −17 for Sn 5s and Sn 5p. A shell may have gaps between its marks, so its centre is a mean and needn't be a level. Weight in a distant band can pull a mark far out, and the centre too.", "Densities of states are of both spins, and are converged to about 5%, except beside narrow peaks and in dips. Those at the Fermi level are averaged over about 0.1 eV, so beside a steep edge they take in its tail.", "The rest of the states lies in shells that aren't named, such as most elements' outer s, or in no orbital, as between the atoms. Most metals' empty p shells aren't projected on, so their neighbours' counts and shares take in part of that weight.", "The empty d shell of Ca is projected on for the shares, and not for the counts.", "The d shell of Ca is wide enough to take in part of the neighbours' states, so its weight at the Fermi level can be too high.", "These states are calculated without spin–orbit coupling, which would split Sn 5p."], "values": {"filled_shells": {"Cu 3d": {"electrons_per_atom": 9.8, "centre_eV": -3.0, "lower_mark_eV": -3.5, "upper_mark_eV": -2.3}, "Sn 5s": {"electrons_per_atom": 1.6, "centre_eV": -7.23, "lower_mark_eV": -8.9, "upper_mark_eV": -3.0}, "Sn 5p": {"electrons_per_atom": 3.7, "centre_eV": -2.06, "lower_mark_eV": -4.5, "upper_mark_eV": -0.4}}, "states_at_the_fermi_level_per_eV_per_atom": 0.35, "mean_states_per_eV_per_atom_in_ranges_from_the_fermi_level": {"−1.5 to 0 eV": 0.58, "−0.3 to 0 eV": 0.44, "0 to 0.3 eV": 0.31, "0 to 1.5 eV": 0.36}, "shares_at_the_fermi_level_percent": {"Sn 5p": 53, "Ca 3d": 29, "Cu 3d": 8, "Sn 5s": 2, "the rest": 8}, "states_at_the_fermi_level_per_eV_per_atom_of_its_element": {"Ca 3d": 0.27, "Cu 3d": 0.11, "Sn 5s": 0.021, "Sn 5p": 0.5}}, "structure": {"cell": {"a": 4.537, "b": 11.067, "c": 15.338}, "sites": [["Ca", "4c", 0, 0.1332, 0.25], ["Ca", "8f", 0, 0.414, 0.1105], ["Cu", "8f", 0, 0.2906, 0.6006], ["Sn", "4c", 0, 0.836, 0.25], ["Sn", "8f", 0, 0.1256, 0.038]], "relaxed_in": "r²SCAN", "starting_structure": "a calculated one from the Alexandria database"}, "ground_state": {"method": "r²SCAN", "program": "our DFT code", "energy_above_hull_meV_per_atom": 14, "magnetic_order": "none"}, "notes_on_the_results": {"notes": ["Within 1.5 eV of the Fermi level the density of states, per eV and atom and averaged over about 0.1 eV, is highest (0.71) at +1.35 eV. Within 1.5 eV of the Fermi level it is lowest (0.21) at +0.50 eV."]}, "run_times": {"this_property": ["Our DFT code, r²SCAN single point with density of states, 2 runs (16 atoms, 243 k-points, 1,280-point k-mesh for the density of states): 71 to 91 s each on 16 vCPUs (AMD EPYC).", "Of these, the runs added for the analysis of the shells (methods run: r²SCAN) used 19 vCPU-minutes.", "Of these, the runs added for the analysis of the Fermi level (methods run: r²SCAN) used 24 vCPU-minutes.", "A calculation may also rest on runs that weren't added for it."]}}